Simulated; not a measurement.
{"formula": "Pt5GaSn", "space_group": "P4/mmm", "property": "orbital make-up of the electronic states", "method": {"name": "r²SCAN, with Löwdin's projections of the states", "program": "our DFT code", "known_error": "In our tests on 61 crystals, our DFT code and VASP agreed within 0.05 eV on a centre and 1 point on a share nine times in ten, but another choice of orbitals often changes a share by 10 to 60% of itself, and typically moves a centre by 0.1 eV, or by 0.3 for an early metal's d and 0.7 for a metal's p."}, "notes": ["Our DFT code projects the states on free atoms' orbitals, made orthogonal by Löwdin's method, and our own script averages over energy, so counts and shares are approximate.", "A shell's centre is the mean energy of the middle 80% of its filled states, over all its element's atoms, and its marks are the means around their 10% and 90% points. Its count includes its share of the bonds, so a formally empty shell has one too.", "Energies are from the Fermi level, and states are counted down to −12 eV, or −17 for Ga 4s, Ga 4p, Sn 5s and Sn 5p. A shell may have gaps between its marks, so its centre is a mean and needn't be a level. Weight in a distant band can pull a mark far out, and the centre too.", "Densities of states are of both spins, and are converged to about 5%, except beside narrow peaks and in dips. Those at the Fermi level are averaged over about 0.1 eV, so beside a steep edge they take in its tail.", "The rest of the states lies in shells that aren't named, such as most elements' outer s, or in no orbital, as between the atoms. Most metals' empty p shells aren't projected on, so their neighbours' counts and shares take in part of that weight.", "These states are calculated without spin–orbit coupling, which would split Pt 5d and Sn 5p."], "structure": {"cell": {"a": 4.004, "c": 7.156}, "sites": [["Pt", "1a", 0, 0, 0], ["Pt", "4i", 0, 0.5, 0.2826], ["Ga", "1b", 0, 0, 0.5], ["Sn", "1c", 0.5, 0.5, 0]], "relaxed_in": "r²SCAN", "starting_structure": "a calculated one from the Alexandria database"}, "values": {"filled_shells": {"Pt 5d": {"electrons_per_atom": 9.0, "centre_eV": -3.01, "lower_mark_eV": -5.4, "upper_mark_eV": -0.9}, "Ga 4s": {"electrons_per_atom": 1.2, "centre_eV": -7.45, "lower_mark_eV": -9.1, "upper_mark_eV": -2.6}, "Ga 4p": {"electrons_per_atom": 2.4, "centre_eV": -3.74, "lower_mark_eV": -6.8, "upper_mark_eV": -0.6}, "Sn 5s": {"electrons_per_atom": 1.4, "centre_eV": -8.18, "lower_mark_eV": -10.5, "upper_mark_eV": -0.9}, "Sn 5p": {"electrons_per_atom": 2.5, "centre_eV": -5.03, "lower_mark_eV": -7.3, "upper_mark_eV": -1.6}}, "states_at_the_fermi_level_per_eV_per_atom": 0.45, "mean_states_per_eV_per_atom_in_ranges_from_the_fermi_level": {"−1.5 to 0 eV": 0.98, "−0.3 to 0 eV": 0.63, "0 to 0.3 eV": 0.31, "0 to 1.5 eV": 0.23}, "shares_at_the_fermi_level_percent": {"Pt 5d": 75, "Ga 4p": 8, "Sn 5p": 4, "Sn 5s": 4, "Ga 4s": 1, "the rest": 8}, "states_at_the_fermi_level_per_eV_per_atom_of_its_element": {"Pt 5d": 0.47, "Ga 4s": 0.019, "Ga 4p": 0.26, "Sn 5s": 0.12, "Sn 5p": 0.14}}, "ground_state": {"method": "r²SCAN", "program": "our DFT code", "energy_above_hull_meV_per_atom": 50, "magnetic_order": "none"}, "notes_on_the_results": {"notes": ["Within 1.5 eV of the Fermi level the density of states, per eV and atom and averaged over about 0.1 eV, is highest (1.74) at the lower end of that range. Within 1.5 eV of the Fermi level it is lowest (0.10) at +0.75 eV."]}, "run_times": {"this_property": ["Our DFT code, r²SCAN single point with density of states (7 atoms, 405 k-points, 2,304-point k-mesh for the density of states): 59 s on 4 vCPUs (Intel Xeon)."]}}